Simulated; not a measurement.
{"formula": "RbBaTaS4", "space_group": "Pnma", "property": "surface energy and band edges", "of": {"face": "(1 0 1)", "termination": "2 S, with Rb at 0.20 Å beneath it as cut"}, "method": {"name": "r²SCAN+rVV10 on a slab, with HSE06 for the band edges that are marked so", "program": "dft", "known_error": "In our tests on ten faces, ionisation energies were on average 0.4 eV off in HSE06 and 0.8 in r²SCAN, and up to 1.1 and 1.7 too low (MgO), and seven faces' affinities 0.3 and 0.4 eV off on average, and up to 0.9 and 1.2; the surface energy is untested."}, "notes": ["The band edges are the crystal's own, and leave out the face's states in the gap.", "The cut breaks 14.6 Rb–S (3.60 to 3.97 Å) and 5.5 Ba–S (3.24 to 3.29 Å) bonds per nm², for the two new faces together.", "The slab is bare and stoichiometric. A learned potential (PET-OMat) chose its cut and starting positions, from which r²SCAN+rVV10 relaxed it, with its middle held. A reconstruction may have been missed.", "The values leave out spin–orbit coupling.", "The remaining notes are on the crystal's structure and ground state.", "The gap in r²SCAN+rVV10 is typically 20 to 30% too narrow, by our tests."], "values": {"surface_energy_J_per_m2": 0.37, "ionisation_energy_eV": 5.35, "electron_affinity_eV": 2.58, "ionisation_energy_hse06_eV": 5.7, "electron_affinity_hse06_eV": 2.32, "gap_at_face_eV": 2.35, "filled_surface_states_above_valence_top_eV": 0.23, "empty_surface_states_below_conduction_bottom_eV": 0.2, "tensile_surface_stress_averaged_over_directions_N_per_m": 0.4, "outer_atoms_move_out_from_slab_middle_A": {"S": -0.04}}, "structure": {"cell": {"a": 9.342, "b": 7.019, "c": 12.456}, "sites": [["Rb", "4c", 0.1358, 0.25, 0.0897], ["Ba", "4c", 0.4792, 0.25, 0.8245], ["Ta", "4c", 0.2306, 0.25, 0.4211], ["S", "4c", 0.3065, 0.25, 0.5941], ["S", "4c", 0.4878, 0.25, 0.0863], ["S", "8d", 0.1826, 0.0099, 0.8375]], "relaxed_in": "r²SCAN+rVV10", "starting_structure": "a calculated one from the Materials Project", "slab": {"atoms": 84, "thickness_A": 22.4, "surface_cell": {"a": 7.02, "b": 15.57, "gamma": 90.0}}}, "ground_state": {"method": "r²SCAN+rVV10", "program": "dft", "energy_above_hull_meV_per_atom": 0, "magnetic_order": "none"}, "run_times": {"this_property": ["The learned potential PET-OMat, first guess at the structure, which DFT may not use (28 atoms): 17 s on 4 vCPUs (AMD EPYC).", "The learned potential PET-OMat, screening and relaxations of candidate slabs, 4 runs (at most 128 atoms): from 95 s (1 face) to 16 min (13 faces) on 16 vCPUs (AMD EPYC), summing to 26 min.", "r²SCAN+rVV10 relaxation in a fixed cell, 8 runs (6 k-points, cell with vacuum): from 26 s (28 atoms, 5 steps) to 2.1 min (56 atoms, 10 steps) on 16 vCPUs, summing to 9.6 min.", "r²SCAN+rVV10 single point, 12 runs: from 13 s (28 atoms, 24 k-points) to 61 s (84 atoms, 6 k-points, cell with vacuum) on 16 vCPUs (Intel Xeon), summing to 5.5 min.", "r²SCAN+rVV10 single point, 3 runs (28 atoms): from 31 s (18 k-points) to 36 s (4 k-points, cell with vacuum) on 4 vCPUs (Intel Xeon), summing to 1.7 min.", "r²SCAN+rVV10 single point with band energies, 4 runs (bands at 14 k-points, cell with vacuum): from 85 s (56 atoms, 9 k-points) to 3.3 min (84 atoms, 6 k-points) on 16 vCPUs (Intel Xeon), summing to 7.9 min.", "r²SCAN+rVV10 single point with band energies, 2 runs (28 atoms, bands at 1 k-point): 31 s (12 k-points) and 38 s (18 k-points) on 4 vCPUs (Intel Xeon).", "HSE06 single point with band energies (28 atoms, 12 k-points, bands at 3 k-points): 56 s on 32 vCPUs (Intel Xeon).", "HSE06 single point, 4 runs (cell with vacuum): from 47 s (28 atoms, 4 k-points) to 66 s (56 atoms, 2 k-points) on 16 vCPUs (Intel Xeon), summing to 4.0 min.", "Together these used 15 vCPU-hours.", "These runs were for 4 cuts of its faces together."]}}